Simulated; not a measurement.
{"material": "amorphous SiO₂/largely crystalline HfO₂ with an oxide layer of 50% Al and 50% Ca", "family": "dipole layers between amorphous silica and largely crystalline hafnia", "design": {"dopant": "Ca", "codopant": "Al", "share": 50}, "added_cations_1e14_per_cm2": {"Al": 3.63, "Ca": 3.63}, "method": "Learned potentials made this structure. NEP89 quenched the two films, and PET-MAD relaxed them, and then, with every mass set to 25 u, melted the middle of the stack at 5000 K, held it at 3200 K for 4.5 ps, cooled it to 1400 K in 9 ps and then to 100 K, and relaxed it. r²SCAN at 500 eV (PAW, Γ point, dipole correction) then relaxed it for up to 12 steps, towards 0.12 eV/Å. Atoms tagged 0 stayed where the potentials put them, and those tagged 2 moved as one body. The undoped stacks' and crystalline oxides' values were calculated beforehand in the DFT code, with the same PAW files. A threshold shift is the vacuum step of a blank, which is the same stack with a layer of HfO₂, less this stack's.", "check_against_measurements": "This method missed its check: for six elements, differences between mean shifts were 0.32 V off, where 0.25 was allowed and predicting no change gives 0.44. That supports a large change's direction, and not its size. The other quantities are unchecked. Measured with Al alone, in other stacks: +40 mV for each 10¹⁴/cm² (Suarez-Segovia et al., IEEE Electron Device Letters), and +0.12 V for 0.56 nm of its oxide (Zheng et al., IEEE Transactions on Electron Devices, 2022). No measured shift was compared for Ca.", "limits": "There is no silicon channel, gate metal or fixed charge, and the layer was put at the interface by hand. The potentials have no explicit long-range electrostatics. PET-MAD's energies favour large dipoles more than r²SCAN's do, so it probably exaggerates differences between layers. The slab's free faces can set its gap. The melt's height is fixed by an assumed volume for each oxide, which the added thickness mostly repeats.", "note": "This is one small glass. Its step scatters from glass to glass by 0.6 to 1.2 V, depending on the layer, so only the mean of many is a prediction. A state's shares are as the DFT code divides it among the atoms, and another division would give other shares.", "zero_of_the_shifts": "The blank only adds HfO₂ to HfO₂, which should shift nothing, yet its vacuum step lies 0.26 ± 0.05 V from that of the stack with no layer, for an unknown cause. So the zero of these shifts is unsure by about that much, and those from the blank were mostly more negative than the measured ones.", "threshold_shift_of_all_cells_V": {"mean": -0.407, "standard_error": 0.08, "cells": 128, "mean_from_the_stack_with_no_layer": -0.143}, "r2SCAN": {"vacuum_step_hafnia_less_silica_eV": -0.509, "slab_gap_eV": 3.562, "highest_filled_state_shares": {"O": 0.93, "Si": 0.07, "Hf": 0.0, "Ca": 0.0, "Al": 0.0}, "lowest_empty_state_shares": {"O": 0.45, "Si": 0.0, "Hf": 0.53, "Ca": 0.01, "Al": 0.01}, "threshold_shift_V": -1.118, "largest_force_left_eV_per_angstrom": 0.108, "dopants": {"Al": {"effective_coordination_number": 3.95, "oxygen_bond_angstrom": 1.774, "share_of_its_oxygens_on_Si": 0.29, "share_of_its_oxygens_on_Hf": 0.57}, "Ca": {"effective_coordination_number": 4.36, "oxygen_bond_angstrom": 2.367, "share_of_its_oxygens_on_Si": 0.47, "share_of_its_oxygens_on_Hf": 0.47}}, "Si_O_Si_bridges": 43, "oxygens_on_one_Si": 9, "O_O_bonds": 0}, "structure_from_the_learned_potentials": {"cell_angstrom": [10.5, 10.5, 29.0], "elements": "O O O Si O Si Si Si O O O O O O Si O Si Si O O O O O O Si O Si O O Si Si Si O Si O O O Si Si O O O O O O O O Si O O O Si O Si O O O O O O Si O Si O Si O Si O Si O Si O O O O O O O Hf O O O O O O Hf Hf Hf O Hf O Hf O O Hf O O O O O O O O O O Hf O O Hf O O O O Hf O Hf Hf O O O O Hf O Hf O O Hf O O O Hf Hf O O Hf Hf Hf Hf O Hf Hf O O Hf O O Ca O O Ca Ca Al O Al O Al Ca O O O Al O", "tags": "101000111111111001111000110001010101111100111011101011100000001001110000112112112122122211111222121211211222112211112222212112211111212222212221111111111111111111", "positions_angstrom": [[6.213, 7.642, 11.933], [4.009, 0.845, 6.061], [0.97, 3.985, 13.444], [4.506, 9.771, 6.176], [3.148, 3.468, 6.528], [2.521, 4.906, 7.124], [3.4, 5.065, 10.08], [9.556, 2.924, 9.484], [5.512, 10.029, 12.703], [9.76, 5.703, 10.941], [2.737, 2.831, 14.949], [0.134, 9.999, 12.431], [1.916, 5.302, 10.631], [8.054, 5.161, 12.892], [4.442, 10.203, 11.463], [4.399, 2.02, 8.421], [7.486, 9.611, 6.367], [4.75, 2.238, 9.959], [0.152, 1.84, 14.825], [4.134, 1.256, 11.11], [8.148, 9.218, 12.931], [7.993, 0.663, 6.226], [10.472, 0.589, 6.61], [8.596, 8.468, 5.953], [6.548, 8.786, 13.047], [7.1, 5.671, 10.5], [9.773, 7.464, 6.509], [3.448, 8.718, 5.464], [9.188, 4.302, 8.638], [1.366, 2.537, 14.068], [3.411, 1.947, 7.123], [8.345, 5.049, 11.342], [0.634, 7.739, 5.619], [1.506, 5.508, 13.877], [2.069, 1.305, 7.781], [2.958, 9.699, 12.014], [1.738, 9.551, 14.46], [9.101, 9.974, 11.804], [0.753, 6.314, 11.13], [8.403, 3.388, 10.887], [2.666, 6.396, 6.416], [0.243, 10.16, 9.006], [9.089, 9.01, 10.481], [4.065, 3.626, 10.54], [1.033, 6.567, 12.696], [9.349, 5.873, 6.436], [5.318, 9.676, 10.169], [1.704, 10.27, 12.972], [0.841, 7.726, 10.324], [8.902, 1.745, 8.504], [6.355, 2.093, 10.095], [9.834, 4.478, 7.149], [4.427, 6.065, 10.846], [7.3, 2.169, 11.438], [0.43, 2.661, 10.101], [1.863, 9.152, 7.305], [10.144, 7.732, 8.085], [6.03, 9.548, 5.594], [9.42, 3.087, 6.344], [0.948, 4.583, 7.298], [9.185, 1.55, 6.904], [3.348, 5.159, 8.482], [5.883, 6.738, 10.6], [7.209, 9.273, 7.93], [2.166, 7.961, 6.19], [0.637, 6.127, 15.122], [10.322, 8.644, 9.44], [6.399, 2.591, 12.663], [1.078, 0.036, 7.666], [4.611, 9.432, 7.773], [5.838, 8.989, 8.728], [5.655, 7.423, 9.116], [0.936, 5.245, 17.792], [6.336, 4.484, 15.307], [1.712, 4.251, 23.483], [3.723, 0.443, 15.968], [5.645, 7.604, 19.847], [4.151, 0.742, 23.533], [9.877, 1.5, 16.614], [8.207, 5.066, 18.023], [1.748, 2.504, 21.526], [7.867, 1.734, 16.087], [1.711, 0.751, 23.48], [6.964, 7.745, 23.484], [9.435, 2.447, 18.404], [5.589, 4.245, 22.01], [0.341, 4.248, 22.008], [8.257, 5.994, 23.108], [0.514, 4.203, 20.004], [7.959, 1.886, 19.658], [8.965, 4.243, 15.611], [2.057, 5.67, 19.36], [0.608, 0.599, 19.861], [4.154, 4.244, 23.534], [5.589, 0.743, 22.011], [9.402, 0.747, 23.536], [2.853, 7.658, 19.501], [1.75, 9.496, 21.526], [4.328, 2.889, 17.2], [9.405, 4.246, 23.533], [8.06, 7.866, 19.252], [0.391, 8.013, 19.867], [9.72, 2.499, 21.718], [1.408, 2.061, 17.294], [1.82, 9.501, 17.561], [8.255, 9.494, 23.109], [9.725, 9.499, 21.72], [4.472, 2.494, 21.72], [6.474, 9.449, 19.265], [5.741, 4.415, 19.889], [6.999, 5.996, 21.524], [9.723, 5.996, 21.714], [4.438, 9.566, 18.736], [7.394, 3.549, 16.75], [3.539, 5.764, 17.981], [9.916, 5.706, 16.772], [8.254, 2.496, 23.11], [4.474, 9.493, 21.718], [7.0, 9.49, 21.527], [6.964, 4.248, 23.48], [1.713, 7.745, 23.477], [4.628, 2.678, 19.177], [1.75, 5.993, 21.521], [9.699, 8.938, 18.64], [3.79, 8.073, 16.186], [4.474, 5.994, 21.717], [0.338, 0.749, 22.01], [6.668, 2.61, 18.38], [3.121, 1.257, 19.356], [5.916, 0.894, 19.934], [2.434, 9.723, 19.427], [1.337, 2.464, 19.329], [9.405, 7.744, 23.53], [9.842, 7.615, 17.171], [0.341, 7.745, 22.005], [5.592, 7.743, 22.01], [3.005, 5.993, 23.106], [3.004, 2.495, 23.109], [4.154, 7.743, 23.534], [6.968, 6.079, 19.296], [3.005, 9.492, 23.108], [6.997, 2.494, 21.528], [6.961, 0.744, 23.48], [4.276, 7.598, 18.044], [9.776, 10.108, 16.784], [3.107, 5.349, 14.0], [6.002, 0.227, 15.755], [8.344, 0.899, 11.55], [1.921, 1.397, 13.003], [4.274, 3.345, 13.017], [10.162, 8.461, 15.09], [7.83, 5.216, 14.578], [2.98, 3.816, 19.533], [6.845, 7.719, 16.182], [6.063, 6.61, 17.394], [2.756, 9.473, 16.022], [4.088, 5.028, 16.011], [8.303, 0.009, 19.231], [6.705, 9.178, 17.217], [6.314, 8.544, 14.628], [3.004, 1.953, 16.482], [8.13, 6.778, 15.372]]}, "structure_after_r2SCAN": {"cell_angstrom": [10.5, 10.5, 29.0], "elements": "O O O Si O Si Si Si O O O O O O Si O Si Si O O O O O O Si O Si O O Si Si Si O Si O O O Si Si O O O O O O O O Si O O O Si O Si O O O O O O Si O Si O Si O Si O Si O Si O O O O O O O Hf O O O O O O Hf Hf Hf O Hf O Hf O O Hf O O O O O O O O O O Hf O O Hf O O O O Hf O Hf Hf O O O O Hf O Hf O O Hf O O O Hf Hf O O Hf Hf Hf Hf O Hf Hf O O Hf O O Ca O O Ca Ca Al O Al O Al Ca O O O Al O", "tags": "101000111111111001111000110001010101111100111011101011100000001001110000112112112122122211111222121211211222112211112222212112211111212222212221111111111111111111", "positions_angstrom": [[6.282, 7.566, 11.813], [4.009, 0.845, 6.061], [1.008, 3.867, 13.138], [4.506, 9.771, 6.176], [3.148, 3.468, 6.528], [2.521, 4.906, 7.124], [3.404, 5.029, 10.074], [9.607, 2.91, 9.454], [5.517, 9.942, 12.664], [9.763, 5.74, 10.782], [2.751, 2.673, 14.652], [0.134, 9.874, 12.246], [1.914, 5.285, 10.572], [8.052, 5.152, 12.683], [4.473, 10.169, 11.415], [4.399, 2.02, 8.421], [7.486, 9.611, 6.367], [4.782, 2.225, 9.949], [0.15, 1.73, 14.508], [4.217, 1.244, 11.122], [8.148, 9.176, 12.831], [7.993, 0.663, 6.226], [10.472, 0.589, 6.61], [8.596, 8.468, 5.953], [6.57, 8.695, 12.934], [7.093, 5.573, 10.314], [9.773, 7.464, 6.509], [3.448, 8.718, 5.464], [9.188, 4.302, 8.638], [1.378, 2.41, 13.758], [3.411, 1.947, 7.123], [8.374, 5.023, 11.152], [0.634, 7.739, 5.619], [1.534, 5.36, 13.659], [2.069, 1.305, 7.781], [2.987, 9.594, 11.816], [1.747, 9.388, 14.219], [9.09, 9.91, 11.694], [0.759, 6.314, 11.031], [8.482, 3.341, 10.806], [2.666, 6.396, 6.416], [0.243, 10.16, 9.006], [9.038, 8.931, 10.385], [4.071, 3.594, 10.526], [1.012, 6.534, 12.602], [9.349, 5.873, 6.436], [5.396, 9.712, 10.137], [1.707, 10.137, 12.761], [0.886, 7.745, 10.272], [8.902, 1.745, 8.504], [6.393, 2.12, 10.022], [9.834, 4.478, 7.149], [4.451, 6.014, 10.82], [7.366, 2.133, 11.348], [0.51, 2.67, 9.999], [1.863, 9.152, 7.305], [10.144, 7.732, 8.085], [6.03, 9.548, 5.594], [9.42, 3.087, 6.344], [0.948, 4.583, 7.298], [9.185, 1.55, 6.904], [3.348, 5.159, 8.482], [5.905, 6.655, 10.524], [7.209, 9.273, 7.93], [2.166, 7.961, 6.19], [0.673, 5.879, 14.932], [10.328, 8.64, 9.418], [6.504, 2.56, 12.583], [1.078, 0.036, 7.666], [4.611, 9.432, 7.773], [5.838, 8.989, 8.728], [5.655, 7.423, 9.116], [1.009, 4.995, 17.486], [6.315, 4.298, 15.009], [1.77, 3.995, 23.156], [3.732, 0.232, 15.66], [5.685, 7.358, 19.537], [4.209, 0.486, 23.206], [9.896, 1.268, 16.28], [8.227, 4.794, 17.744], [1.805, 2.248, 21.2], [7.886, 1.516, 15.75], [1.769, 0.495, 23.153], [7.022, 7.49, 23.157], [9.452, 2.206, 18.06], [5.647, 3.989, 21.683], [0.398, 3.992, 21.681], [8.315, 5.738, 22.781], [0.55, 3.948, 19.678], [8.001, 1.649, 19.328], [8.955, 4.042, 15.324], [2.111, 5.43, 19.057], [0.66, 0.344, 19.529], [4.212, 3.988, 23.207], [5.646, 0.487, 21.684], [9.459, 0.491, 23.209], [2.894, 7.427, 19.192], [1.807, 9.24, 21.199], [4.369, 2.664, 16.866], [9.462, 3.99, 23.206], [8.114, 7.617, 18.948], [0.432, 7.761, 19.545], [9.778, 2.243, 21.391], [1.436, 1.823, 16.963], [1.825, 9.277, 17.274], [8.313, 9.238, 22.782], [9.783, 9.243, 21.393], [4.53, 2.238, 21.393], [6.525, 9.21, 18.99], [5.809, 4.151, 19.56], [7.057, 5.741, 21.198], [9.781, 5.74, 21.387], [4.491, 9.331, 18.411], [7.388, 3.312, 16.426], [3.63, 5.513, 17.737], [9.938, 5.456, 16.546], [8.312, 2.24, 22.784], [4.531, 9.237, 21.391], [7.058, 9.234, 21.2], [7.021, 3.992, 23.154], [1.771, 7.489, 23.15], [4.674, 2.427, 18.855], [1.808, 5.737, 21.194], [9.75, 8.712, 18.335], [3.77, 7.836, 15.906], [4.532, 5.738, 21.39], [0.396, 0.494, 21.683], [6.698, 2.328, 18.035], [3.172, 1.014, 19.008], [5.963, 0.651, 19.616], [2.481, 9.488, 19.12], [1.388, 2.22, 19.0], [9.463, 7.488, 23.203], [9.906, 7.369, 16.9], [0.398, 7.489, 21.678], [5.65, 7.487, 21.684], [3.062, 5.737, 22.779], [3.061, 2.24, 22.782], [4.211, 7.487, 23.207], [7.018, 5.84, 19.0], [3.063, 9.236, 22.781], [7.055, 2.238, 21.201], [7.018, 0.489, 23.154], [4.314, 7.369, 17.753], [9.8, 9.879, 16.438], [3.135, 5.224, 13.746], [6.006, 0.029, 15.574], [8.376, 0.845, 11.417], [1.909, 1.251, 12.722], [4.406, 3.33, 12.947], [10.226, 8.193, 14.827], [7.826, 5.054, 14.349], [3.023, 3.558, 19.206], [6.919, 7.513, 15.959], [6.104, 6.387, 17.097], [2.772, 9.262, 15.757], [4.098, 4.86, 15.764], [8.353, -0.221, 18.927], [6.798, 8.966, 16.97], [6.324, 8.348, 14.472], [3.025, 1.749, 16.158], [8.184, 6.589, 15.139]]}, "run_times": ["melt and quench of 2 cells with the learned potential PET-MAD, 64 runs (162 atoms): 1,917 to 4,628 s each on 4 vCPUs (AMD EPYC, Intel Xeon).", "r²SCAN relaxation, 128 runs (162 atoms): 103 to 1,247 s each on 16 vCPUs (AMD EPYC, Intel Xeon).", "HSE06 single point, 4 runs (162 atoms): 404 to 486 s each on 16 vCPUs (AMD EPYC)."]}